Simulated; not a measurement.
{"formula": "C12H12GdNaO12", "space_group": "C222_1", "property": "electronic permittivity and Born charges", "method": {"name": "HSE06 perturbation theory, with the ions held, on the structure from r²SCAN+rVV10, in its magnetic order", "program": "dft", "known_error": "In our tests of HSE06 on 15 magnetic insulators, beside four in which it gave no value or didn't finish, the electronic permittivity was typically 6% from the measured one, and no crystal's mean error was much over 10%, except in two compounds of Eu, whose values were 20 and 51% too high, but no tested crystal was molecular or hydrogen-bonded or was made of layers or chains."}, "notes": ["The indices and the reflectance, at normal incidence, hold well below the gap and above the vibrations, and the polarisability is by Clausius and Mossotti's relation. A single permittivity is a mean over directions, and the single index and the reflectance follow from the mean electronic permittivity. The principal indices are listed lowest first, and the birefringence is their spread.", "Tensors have x along a and y in the plane of a and b, and a Born tensor is that of the atom at its site's listed position, with a row for each direction of the field. An element's sites are numbered in the structure's order.", "The structure's stability wasn't tested in HSE06.", "The remaining notes are on the crystal's structure and ground state.", "The gap in r²SCAN+rVV10 is typically 20 to 30% too narrow, by our tests.", "r²SCAN+rVV10 can choose the wrong magnetic order, or give one to a crystal that really has none."], "caution": "The crystal's structure or ground state is in some doubt; see the notes after the results.", "structure": {"cell": {"a": 6.807, "b": 30.394, "c": 7.455}, "sites": [["Na", "4b", 0, 0.1405, 0.25], ["Gd", "4b", 0, 0.6949, 0.25], ["H", "8c", 0.1192, 0.104, 0.5963], ["H", "8c", 0.1121, 0.3488, 0.3784], ["H", "8c", 0.1083, 0.0992, 0.9116], ["H", "8c", 0.2225, 0.2899, 0.2281], ["H", "8c", 0.1858, 0.0502, 0.2387], ["H", "8c", 0.1858, 0.0316, 0.7648], ["C", "4b", 0, 0.4144, 0.25], ["C", "4b", 0, 0.4634, 0.25], ["C", "4b", 0, 0.5548, 0.25], ["C", "4b", 0, 0.6036, 0.25], ["C", "8c", 0.0915, 0.2857, 0.3114], ["C", "8c", 0.106, 0.2425, 0.4129], ["C", "8c", 0.1773, 0.4865, 0.2581], ["C", "8c", 0.1778, 0.468, 0.7434], ["O", "8c", 0.0093, 0.1009, 0.5149], ["O", "8c", 0.0403, 0.2416, 0.5693], ["O", "8c", 0.0789, 0.3202, 0.4394], ["O", "8c", 0.1596, 0.3942, 0.2816], ["O", "8c", 0.1616, 0.3755, 0.7506], ["O", "8c", 0.1795, 0.2098, 0.3331]], "relaxed_in": "r²SCAN+rVV10", "starting_structure": "a measured one from the Crystallography Open Database"}, "values": {"electronic_permittivity": 2.53, "refractive_index": 1.59, "principal_refractive_indices": [1.513, 1.561, 1.695], "birefringence": 0.182, "reflectance_below_the_gap": 0.052, "electronic_polarisability_Å3_per_formula_unit": 31.1, "electronic_permittivity_tensor": [[2.44, 0, 0], [0, 2.87, 0], [0, 0, 2.29]], "born_charges_e": [{"site": "Na", "mean": 1.23, "tensor": [[1.33, 0, 0], [0, 1.33, 0], [0.05, 0, 1.02]]}, {"site": "Gd", "mean": 4.03, "tensor": [[3.47, 0, -0.04], [0, 4.42, 0], [-0.2, 0, 4.19]]}, {"site": "H1", "mean": 0.48, "tensor": [[0.68, -0.04, 0.19], [-0.06, 0.37, -0.05], [0.12, -0.02, 0.38]]}, {"site": "H2", "mean": 0.85, "tensor": [[0.29, -0.01, 0.04], [0.29, 1.78, -0.71], [-0.05, -0.49, 0.48]]}, {"site": "H3", "mean": 0.55, "tensor": [[0.9, -0.05, -0.23], [-0.07, 0.36, 0.04], [-0.2, 0.02, 0.39]]}, {"site": "H4", "mean": 0.09, "tensor": [[0.14, -0.06, -0.06], [-0.07, 0.05, -0.06], [-0.06, 0.03, 0.08]]}, {"site": "H5", "mean": 0.14, "tensor": [[0.1, 0.04, -0.01], [0.04, 0.12, 0.01], [-0.01, 0, 0.19]]}, {"site": "H6", "mean": 0.1, "tensor": [[0.04, 0.06, 0.02], [0.07, 0.09, 0], [0.01, 0, 0.16]]}, {"site": "C1", "mean": 1.91, "tensor": [[2.34, 0, 0.46], [0, 2.91, 0], [0.65, 0, 0.49]]}, {"site": "C2", "mean": -0.28, "tensor": [[0.03, 0, -0.03], [0, -0.86, 0], [-0.02, 0, -0.01]]}, {"site": "C3", "mean": -0.34, "tensor": [[0.03, 0, 0], [0, -0.98, 0], [0.02, 0, -0.07]]}, {"site": "C4", "mean": 1.87, "tensor": [[1.93, 0, -0.01], [0, 3.31, 0], [0.03, 0, 0.38]]}, {"site": "C5", "mean": 0.42, "tensor": [[0.28, 0.05, 0.12], [0.24, 0.58, 0.86], [0.07, 0.7, 0.41]]}, {"site": "C6", "mean": 1.88, "tensor": [[1.09, -1.02, -0.92], [-0.72, 1.91, 0.61], [-0.92, 0.21, 2.66]]}, {"site": "C7", "mean": -0.06, "tensor": [[-0.01, -0.33, 0.02], [0, -0.09, 0.04], [0, -0.03, -0.1]]}, {"site": "C8", "mean": -0.06, "tensor": [[-0.03, -0.31, 0], [0.07, -0.02, 0], [0.01, 0.02, -0.12]]}, {"site": "O1", "mean": -0.97, "tensor": [[-1.31, -0.01, 0.03], [0, -0.85, 0.08], [0.03, 0.07, -0.75]]}, {"site": "O2", "mean": -1.52, "tensor": [[-1.0, 0.29, 0.63], [0.29, -1.14, -0.6], [0.53, -0.23, -2.43]]}, {"site": "O3", "mean": -1.37, "tensor": [[-0.57, 0.03, -0.03], [-0.19, -1.99, -0.02], [0.11, -0.08, -1.55]]}, {"site": "O4", "mean": -1.58, "tensor": [[-1.92, 0.62, -0.23], [0.48, -2.01, 0.4], [-0.31, 0.35, -0.82]]}, {"site": "O5", "mean": -1.47, "tensor": [[-1.48, 0.45, -0.03], [0.4, -2.33, 0.02], [0.01, 0, -0.59]]}, {"site": "O6", "mean": -1.68, "tensor": [[-1.77, 1.02, 0.51], [0.85, -1.89, -0.53], [0.63, -0.75, -1.38]]}]}, "ground_state": {"method": "r²SCAN+rVV10", "program": "dft", "energy_above_hull_meV_per_atom": 136, "magnetic_order": "ferromagnetic", "kind_of_order_is_decided_in_this_method": false}, "notes_on_the_results": {"notes": ["Light that passes straight through the layers has indices of 1.513 and 1.561, which differ by 0.048.", "The remaining notes are on the crystal's structure and ground state.", "The magnetic order is undecided, since the lowest states are too close to rank with confidence."]}, "run_times": {"this_property": ["HSE06 single point (76 atoms, 6 k-points, spin-polarised): 3.3 min on 16 vCPUs (Intel Xeon).", "HSE06 DFPT permittivity and Born charges with their ground state (76 atoms, 6 k-points, further k-points of its own for the field's response, spin-polarised): 7.3 min on 32 vCPUs (AMD EPYC).", "Together these used 4.8 vCPU-hours."]}}